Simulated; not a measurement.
{"material": "amorphous Ti₀.₉Nd₀.₁O₁.₉₅ on InGaAs₂", "family": "amorphous insulators on silicon, germanium and other cubic channels", "design": {"channel": "InGaAs2", "host": "Ti", "guest": "Nd", "share": 0.1, "nitrogen": 0}, "what": "one periodic stack of amorphous Ti₀.₉Nd₀.₁O₁.₉₅ and InGaAs₂(001), with two interfaces", "formula": "Ga24In24Nd4Ti40As40O98", "method": "A stack is periodic, with two abrupt interfaces on InGaAs₂(001), and has no native oxide, interlayer, hydrogen or fixed charge. Both of the channel's faces end in Ga and In. The insulator has just enough extra anions to take the electrons of the faces' cut bonds. The channel is an unstrained, ordered cell of eight atoms, and not a random alloy. The insulator was melted and quenched between the faces by the learned potential PET-MAD, with every mass set to 25 u, under restraints that keep the channel whole, its back bonds free of anions, the anions apart and the film unpolarised. Then r²SCAN relaxed it for up to about eight steps at one k-point, with the channel's inner planes held, and lined up the two sides by the potentials at their atoms. The insulator's edges are medians over 6 cells of the glass alone, which PET-MAD quenched and r²SCAN relaxed. They are from PBE0 with 1/ε∞ of exact exchange, in one snapshot of PET-MAD's zero-point and 300 K vibrations. The channel's edges are HSE06's at r²SCAN's lattice, with the valence edge raised as spin–orbit coupling raises r²SCAN's. The code is our DFT code, but for the channel's lattice and spin–orbit shift and the glass's ε∞, which are VASP's.", "check_against_measurements": {"summary": "This method failed its check, against internal photoemission from one group on 12 channels and photoemission from seven groups on silicon. Between channels, a change in the insulator's conduction edge over the channel's valence edge was 0.68 eV off (root mean square), where 0.5 was allowed and predicting no change gives 0.70. A change of insulator was 0.69 eV off for electrons, against 0.64, and 0.87 for holes, against 0.92. Without silica, both were about twice as far off as predicting no change. Against internal photoemission, the conduction edges of insulators other than silica lay 0.5 eV too low on silicon, on average, and 0.5 eV too high on germanium. Barriers for holes were 0.7 eV too high on average, and Al₂O₃'s and HfO₂'s on silicon 0.9 to 2.3 eV too high. Nine of the alloy channels weren't compared, SiGe among them. The channel's gap, which the barrier for electrons subtracts, is unchecked, as are the density, the permittivity and the bonds.", "properties": {}}, "known_limit": "Where our DFT code holds a lanthanide's 4f shell in the core, it uses pslibrary's PAW files with an added f projector. That projector was set by agreement with VASP, so a repeat in VASP isn't wholly independent.", "caveats": ["The potential feels no long-range field, and it sets where the ions near the interface end up, and so the interface's dipole. Melting eight pairs again in r²SCAN moved their mean barriers by up to 0.7 eV, and the standard errors leave that out.", "A stack has a gap if r²SCAN gives it over 0.3 eV at its one k-point. The others are averaged in, and the mean is unsound if they are the majority.", "The learned potential treated Nd as La. DFT has Nd with its 4f shell in the core, so the edges leave out any 4f levels.", "By our own rule, a cell is partly crystallised if its cations' strongest Bragg peak is over half a perfect crystal's. Glassy ones have 0.15 to 0.4 of it, and some lie between.", "The hybrid's gaps of these glasses can miss those of real films by about 2 eV either way. Silica's is 9.9 eV against a measured 8.9 (Afanas'ev and Stesmans, 2000)."], "this_stack": {"electron_barrier_ev": 1.779, "hole_barrier_ev": 2.243, "r2scan_gap_at_one_k_point_ev": 1.488}, "mean_of_all_stacks": {"electron_barrier_ev": 1.483, "hole_barrier_ev": 2.534, "percent_with_a_gap": 100.0}, "partly_crystallised": false, "strongest_bragg_peak_of_the_cations": 0.214, "mean_atom_of_the_channel_faces": {"bonds_to_insulator_anions": 2.125, "bonds_to_insulator_cations": 0.25, "bonds_along_the_face": 0.0, "share_with_under_four_bonds": 0.0}, "largest_force_left_ev_angstrom": 0.457, "quench_ps": 13.8, "structure_from_learned_potential": {"lattice_angstrom": [[11.782, 0.0, 0.0], [0.0, 11.782, 0.0], [0.0, 0.0, 31.037]], "sites_fractional": [["Ga", 0.9877, 0.0106, 0.4755], ["In", 0.2058, 0.2316, 0.4819], ["Ga", 0.0091, 0.5001, 0.4714], ["In", 0.2934, 0.7809, 0.4767], ["Ga", 0.489, 0.9969, 0.4724], ["In", 0.7129, 0.2362, 0.4675], ["Ga", 0.5298, 0.527, 0.4782], ["In", 0.7599, 0.7773, 0.4756], ["As", 0.1092, 0.366, 0.4248], ["As", 0.3688, 0.1327, 0.4319], ["As", 0.1154, 0.875, 0.4341], ["As", 0.3915, 0.6267, 0.4289], ["As", 0.6075, 0.3873, 0.4248], ["As", 0.8787, 0.1333, 0.4263], ["As", 0.6138, 0.8781, 0.4259], ["As", 0.8852, 0.6319, 0.4309], ["Ga", 0.9963, 0.25, 0.3776], ["In", 0.2464, 0.9999, 0.382], ["Ga", 0.0039, 0.7513, 0.382], ["In", 0.2513, 0.4991, 0.3817], ["Ga", 0.4907, 0.2506, 0.3811], ["In", 0.75, 0.0004, 0.3791], ["Ga", 0.5022, 0.7486, 0.3794], ["In", 0.7546, 0.5051, 0.3802], ["As", 0.1151, 0.125, 0.3321], ["As", 0.385, 0.375, 0.3321], ["As", 0.1151, 0.625, 0.3321], ["As", 0.385, 0.875, 0.3321], ["As", 0.6151, 0.125, 0.3321], ["As", 0.885, 0.375, 0.3321], ["As", 0.6151, 0.625, 0.3321], ["As", 0.885, 0.875, 0.3321], ["Ga", 0.0, 0.0, 0.2847], ["In", 0.25, 0.25, 0.2847], ["Ga", 0.0, 0.5, 0.2847], ["In", 0.25, 0.75, 0.2847], ["Ga", 0.5, 0.0, 0.2847], ["In", 0.75, 0.25, 0.2847], ["Ga", 0.5, 0.5, 0.2847], ["In", 0.75, 0.75, 0.2847], ["As", 0.1151, 0.375, 0.2373], ["As", 0.385, 0.125, 0.2373], ["As", 0.1151, 0.875, 0.2373], ["As", 0.385, 0.625, 0.2373], ["As", 0.6151, 0.375, 0.2373], ["As", 0.885, 0.125, 0.2373], ["As", 0.6151, 0.875, 0.2373], ["As", 0.885, 0.625, 0.2373], ["Ga", 0.0, 0.25, 0.1898], ["In", 0.25, 0.0, 0.1898], ["Ga", 0.0, 0.75, 0.1898], ["In", 0.25, 0.5, 0.1898], ["Ga", 0.5, 0.25, 0.1898], ["In", 0.75, 0.0, 0.1898], ["Ga", 0.5, 0.75, 0.1898], ["In", 0.75, 0.5, 0.1898], ["As", 0.1151, 0.125, 0.1424], ["As", 0.385, 0.375, 0.1424], ["As", 0.1151, 0.625, 0.1424], ["As", 0.385, 0.875, 0.1424], ["As", 0.6151, 0.125, 0.1424], ["As", 0.885, 0.375, 0.1424], ["As", 0.6151, 0.625, 0.1424], ["As", 0.885, 0.875, 0.1424], ["Ga", 0.998, 0.0045, 0.0906], ["In", 0.2438, 0.2529, 0.0941], ["Ga", 0.9986, 0.4984, 0.0946], ["In", 0.2479, 0.751, 0.0944], ["Ga", 0.5015, 0.9983, 0.099], ["In", 0.7568, 0.2476, 0.0917], ["Ga", 0.5008, 0.495, 0.0974], ["In", 0.7557, 0.7493, 0.0953], ["As", 0.1164, 0.3835, 0.0453], ["As", 0.3764, 0.1088, 0.0533], ["As", 0.1168, 0.8768, 0.044], ["As", 0.3868, 0.615, 0.0517], ["As", 0.608, 0.3734, 0.0468], ["As", 0.8925, 0.1375, 0.036], ["As", 0.6256, 0.8895, 0.0522], ["As", 0.8889, 0.6249, 0.0464], ["Ga", 0.0189, 0.2786, 0.9861], ["In", 0.2947, 0.9517, 0.9998], ["Ga", 0.0265, 0.7317, 0.9977], ["In", 0.2359, 0.5285, 0.9986], ["Ga", 0.4838, 0.2368, 0.0085], ["In", 0.7141, 0.0429, 0.9983], ["Ga", 0.5182, 0.7427, 0.0158], ["In", 0.7242, 0.5259, 0.0045], ["O", 0.9428, 0.7744, 0.9505], ["O", 0.7073, 0.5006, 0.566], ["O", 0.6234, 0.6368, 0.5022], ["O", 0.6665, 0.1846, 0.8322], ["O", 0.7416, 0.6477, 0.621], ["O", 0.3841, 0.2641, 0.963], ["O", 0.2767, 0.351, 0.8686], ["O", 0.5856, 0.5799, 0.877], ["O", 0.7971, 0.706, 0.7028], ["O", 0.726, 0.471, 0.6902], ["O", 0.4949, 0.2799, 0.8894], ["Ti", 0.0105, 0.4019, 0.5738], ["Ti", 0.4955, 0.0942, 0.6569], ["O", 0.2485, 0.7411, 0.8313], ["O", 0.3767, 0.8857, 0.8738], ["Ti", 0.8189, 0.9597, 0.5586], ["O", 0.3171, 0.1407, 0.8843], ["Ti", 0.2833, 0.1238, 0.8245], ["O", 0.3374, 0.1454, 0.645], ["O", 0.7592, 0.0587, 0.7673], ["O", 0.5732, 0.408, 0.8203], ["O", 0.7525, 0.2258, 0.6904], ["O", 0.9592, 0.4262, 0.5209], ["O", 0.8581, 0.9363, 0.4986], ["O", 0.8788, 0.5529, 0.7613], ["Ti", 0.5309, 0.5615, 0.8236], ["O", 0.8047, 0.9668, 0.8671], ["Ti", 0.8331, 0.765, 0.646], ["O", 0.5764, 0.8541, 0.6599], ["O", 0.1695, 0.0009, 0.8554], ["O", 0.5009, 0.0451, 0.7092], ["O", 0.1339, 0.5783, 0.4931], ["Ti", 0.8617, 0.4482, 0.9103], ["Ti", 0.5838, 0.3748, 0.5665], ["O", 0.4009, 0.2225, 0.8071], ["O", 0.5881, 0.1116, 0.4935], ["O", 0.3396, 0.6283, 0.618], ["O", 0.7196, 0.9418, 0.9461], ["O", 0.237, 0.874, 0.9376], ["O", 0.2619, 0.2481, 0.7189], ["Ti", 0.391, 0.7862, 0.9244], ["Ti", 0.7518, 0.5818, 0.7327], ["O", 0.1454, 0.0367, 0.7132], ["O", 0.2455, 0.3784, 0.5183], ["O", 0.2337, 0.4411, 0.9406], ["O", 0.0157, 0.782, 0.8579], ["O", 0.5227, 0.2307, 0.5782], ["O", 0.3505, 0.8228, 0.7498], ["O", 0.051, 0.2523, 0.581], ["Ti", 0.1218, 0.1973, 0.7405], ["O", 0.4991, 0.4465, 0.7067], ["Ti", 0.0059, 0.0285, 0.6759], ["Ti", 0.6699, 0.661, 0.56], ["O", 0.0746, 0.5834, 0.7191], ["O", 0.5081, 0.2506, 0.6739], ["O", 0.4879, 0.7268, 0.8154], ["Ti", 0.7118, 0.3161, 0.8194], ["O", 0.9692, 0.9908, 0.5682], ["O", 0.1235, 0.025, 0.6297], ["Nd", 0.1417, 0.6255, 0.6513], ["O", 0.9126, 0.1203, 0.6424], ["Ti", 0.9205, 0.7211, 0.8986], ["Ti", 0.8034, 0.9501, 0.8099], ["Ti", 0.8235, 0.186, 0.7422], ["O", 0.612, 0.6561, 0.9802], ["O", 0.4033, 0.8971, 0.5027], ["O", 0.0979, 0.5105, 0.8078], ["Ti", 0.3585, 0.8214, 0.8121], ["Ti", 0.443, 0.5269, 0.6587], ["O", 0.7725, 0.8849, 0.6117], ["O", 0.1565, 0.1699, 0.795], ["O", 0.3795, 0.0342, 0.9465], ["O", 0.912, 0.4576, 0.6159], ["O", 0.6474, 0.9696, 0.5521], ["Ti", 0.2253, 0.5218, 0.5329], ["Ti", 0.3773, 0.7349, 0.58], ["Ti", 0.0815, 0.0993, 0.5729], ["Ti", 0.348, 0.2831, 0.6747], ["O", 0.7949, 0.3804, 0.8653], ["O", 0.1292, 0.5068, 0.5811], ["Nd", 0.2101, 0.5549, 0.8696], ["O", 0.9261, 0.9028, 0.6858], ["O", 0.4528, 0.6717, 0.6873], ["Ti", 0.6256, 0.1357, 0.552], ["Ti", 0.2824, 0.9977, 0.6135], ["O", 0.1352, 0.227, 0.9508], ["Ti", 0.2602, 0.2956, 0.9278], ["O", 0.3138, 0.4269, 0.656], ["O", 0.8403, 0.2948, 0.7812], ["O", 0.7743, 0.7598, 0.5426], ["O", 0.239, 0.073, 0.5662], ["O", 0.0816, 0.111, 0.5076], ["O", 0.0591, 0.3384, 0.7388], ["Ti", 0.4827, 0.1429, 0.9222], ["Ti", 0.6474, 0.6651, 0.9185], ["O", 0.5736, 0.8455, 0.7436], ["Ti", 0.2241, 0.8946, 0.7195], ["O", 0.785, 0.1187, 0.5698], ["O", 0.5665, 0.0443, 0.8926], ["O", 0.3559, 0.0008, 0.8031], ["O", 0.1387, 0.8589, 0.7737], ["Ti", 0.0843, 0.8942, 0.8264], ["O", 0.6828, 0.2833, 0.5311], ["O", 0.6442, 0.0806, 0.6307], ["O", 0.7212, 0.3244, 0.6171], ["O", 0.631, 0.2817, 0.7547], ["O", 0.9196, 0.3571, 0.9517], ["O", 0.28, 0.8467, 0.592], ["Ti", 0.4607, 0.82, 0.6996], ["Nd", 0.9727, 0.7666, 0.742], ["Ti", 0.0284, 0.4807, 0.76], ["O", 0.1384, 0.7951, 0.6925], ["O", 0.9572, 0.5681, 0.8949], ["O", 0.5431, 0.4757, 0.6198], ["O", 0.7926, 0.803, 0.7862], ["O", 0.9588, 0.9525, 0.8007], ["O", 0.3209, 0.6614, 0.5316], ["O", 0.7626, 0.743, 0.8912], ["Ti", 0.4246, 0.3434, 0.8447], ["O", 0.3354, 0.9052, 0.675], ["Ti", 0.5948, 0.9054, 0.6063], ["O", 0.408, 0.8146, 0.9843], ["Ti", 0.6306, 0.7823, 0.7885], ["O", 0.9659, 0.137, 0.7237], ["O", 0.3891, 0.5089, 0.8311], ["Ti", 0.7723, 0.1762, 0.6317], ["Ti", 0.6691, 0.9227, 0.8943], ["Ti", 0.2793, 0.9824, 0.9003], ["O", 0.4574, 0.9889, 0.6081], ["O", 0.5821, 0.153, 0.9722], ["Ti", 0.7615, 0.4805, 0.6228], ["O", 0.7512, 0.5329, 0.9376], ["O", 0.1329, 0.6459, 0.9735], ["O", 0.6431, 0.6118, 0.7761], ["O", 0.4965, 0.4443, 0.5274], ["Nd", 0.5491, 0.0815, 0.7827], ["O", 0.9664, 0.7126, 0.6353], ["O", 0.6323, 0.9124, 0.8232], ["O", 0.5422, 0.7577, 0.5802], ["O", 0.5552, 0.7936, 0.9123], ["Ti", 0.6172, 0.3432, 0.7036], ["O", 0.3512, 0.6507, 0.9146]]}, "structure_after_r2scan": {"lattice_angstrom": [[11.782, 0.0, 0.0], [0.0, 11.782, 0.0], [0.0, 0.0, 31.037]], "sites_fractional": [["Ga", 0.9867, 0.0058, 0.4754], ["In", 0.2065, 0.2315, 0.4823], ["Ga", 0.0141, 0.4992, 0.4725], ["In", 0.2885, 0.7774, 0.4752], ["Ga", 0.486, 0.9919, 0.4696], ["In", 0.7122, 0.2281, 0.4658], ["Ga", 0.5326, 0.5242, 0.4759], ["In", 0.7588, 0.7702, 0.4745], ["As", 0.1095, 0.3645, 0.425], ["As", 0.3684, 0.1337, 0.4313], ["As", 0.1134, 0.8718, 0.4336], ["As", 0.3917, 0.6252, 0.4286], ["As", 0.6082, 0.382, 0.4237], ["As", 0.8799, 0.1302, 0.4262], ["As", 0.6132, 0.873, 0.4251], ["As", 0.8884, 0.629, 0.431], ["Ga", 0.9955, 0.2487, 0.3775], ["In", 0.245, 0.9989, 0.3823], ["Ga", 0.0028, 0.7499, 0.3815], ["In", 0.2509, 0.4981, 0.3819], ["Ga", 0.4902, 0.2486, 0.3802], ["In", 0.7491, 0.9984, 0.3792], ["Ga", 0.5009, 0.7471, 0.3788], ["In", 0.7554, 0.5041, 0.3805], ["As", 0.1151, 0.125, 0.3321], ["As", 0.385, 0.375, 0.3321], ["As", 0.1151, 0.625, 0.3321], ["As", 0.385, 0.875, 0.3321], ["As", 0.6151, 0.125, 0.3321], ["As", 0.885, 0.375, 0.3321], ["As", 0.6151, 0.625, 0.3321], ["As", 0.885, 0.875, 0.3321], ["Ga", 0.0, 0.0, 0.2847], ["In", 0.25, 0.25, 0.2847], ["Ga", 0.0, 0.5, 0.2847], ["In", 0.25, 0.75, 0.2847], ["Ga", 0.5, 0.0, 0.2847], ["In", 0.75, 0.25, 0.2847], ["Ga", 0.5, 0.5, 0.2847], ["In", 0.75, 0.75, 0.2847], ["As", 0.1151, 0.375, 0.2373], ["As", 0.385, 0.125, 0.2373], ["As", 0.1151, 0.875, 0.2373], ["As", 0.385, 0.625, 0.2373], ["As", 0.6151, 0.375, 0.2373], ["As", 0.885, 0.125, 0.2373], ["As", 0.6151, 0.875, 0.2373], ["As", 0.885, 0.625, 0.2373], ["Ga", 0.0, 0.25, 0.1898], ["In", 0.25, 0.0, 0.1898], ["Ga", 0.0, 0.75, 0.1898], ["In", 0.25, 0.5, 0.1898], ["Ga", 0.5, 0.25, 0.1898], ["In", 0.75, 0.0, 0.1898], ["Ga", 0.5, 0.75, 0.1898], ["In", 0.75, 0.5, 0.1898], ["As", 0.1151, 0.125, 0.1424], ["As", 0.385, 0.375, 0.1424], ["As", 0.1151, 0.625, 0.1424], ["As", 0.385, 0.875, 0.1424], ["As", 0.6151, 0.125, 0.1424], ["As", 0.885, 0.375, 0.1424], ["As", 0.6151, 0.625, 0.1424], ["As", 0.885, 0.875, 0.1424], ["Ga", 0.999, 0.0045, 0.0904], ["In", 0.2473, 0.25, 0.0938], ["Ga", 0.0004, 0.4978, 0.094], ["In", 0.2488, 0.75, 0.094], ["Ga", 0.5025, 0.9978, 0.0982], ["In", 0.7586, 0.2461, 0.0912], ["Ga", 0.5024, 0.4933, 0.0967], ["In", 0.7572, 0.7482, 0.0952], ["As", 0.1226, 0.3835, 0.045], ["As", 0.3801, 0.1092, 0.0512], ["As", 0.1209, 0.8798, 0.0438], ["As", 0.3893, 0.6141, 0.0509], ["As", 0.6114, 0.3725, 0.0454], ["As", 0.8975, 0.1384, 0.0353], ["As", 0.6282, 0.8889, 0.0515], ["As", 0.8927, 0.6263, 0.0458], ["Ga", 0.0317, 0.2801, 0.9848], ["In", 0.3006, 0.9508, 0.9981], ["Ga", 0.0303, 0.7352, 0.9976], ["In", 0.2406, 0.5285, 0.9964], ["Ga", 0.4907, 0.2345, 0.0061], ["In", 0.7194, 0.041, 0.9979], ["Ga", 0.5224, 0.7411, 0.0153], ["In", 0.73, 0.5257, 0.0041], ["O", 0.9527, 0.7822, 0.9491], ["O", 0.7169, 0.485, 0.5628], ["O", 0.6331, 0.6282, 0.5001], ["O", 0.6969, 0.1901, 0.835], ["O", 0.7491, 0.6313, 0.6192], ["O", 0.3929, 0.2647, 0.9605], ["O", 0.2911, 0.3507, 0.8665], ["O", 0.5987, 0.5761, 0.8777], ["O", 0.8095, 0.6902, 0.7008], ["O", 0.7228, 0.4558, 0.6903], ["O", 0.5092, 0.2772, 0.888], ["Ti", 0.0174, 0.3951, 0.5741], ["Ti", 0.4951, 0.0395, 0.6677], ["O", 0.2766, 0.7229, 0.8269], ["O", 0.3842, 0.8789, 0.8723], ["Ti", 0.8191, 0.9426, 0.5576], ["O", 0.3309, 0.1382, 0.8825], ["Ti", 0.2983, 0.1196, 0.8219], ["O", 0.3597, 0.1107, 0.6415], ["O", 0.7666, 0.0583, 0.766], ["O", 0.5924, 0.404, 0.8202], ["O", 0.753, 0.2103, 0.6899], ["O", 0.9664, 0.4226, 0.5218], ["O", 0.8569, 0.9289, 0.4975], ["O", 0.9057, 0.5433, 0.7549], ["Ti", 0.5518, 0.5577, 0.8235], ["O", 0.809, 0.9647, 0.8644], ["Ti", 0.8349, 0.7511, 0.6435], ["O", 0.5597, 0.8777, 0.6592], ["O", 0.1837, 0.0037, 0.8523], ["O", 0.515, 0.0306, 0.7222], ["O", 0.1369, 0.5792, 0.4949], ["Ti", 0.88, 0.4576, 0.9102], ["Ti", 0.5851, 0.3647, 0.5624], ["O", 0.416, 0.2213, 0.8066], ["O", 0.5892, 0.1026, 0.4916], ["O", 0.3497, 0.6224, 0.6135], ["O", 0.724, 0.9445, 0.944], ["O", 0.2434, 0.8763, 0.9362], ["O", 0.2739, 0.2421, 0.7073], ["Ti", 0.3987, 0.7836, 0.9235], ["Ti", 0.7698, 0.5639, 0.7305], ["O", 0.157, 0.0323, 0.7121], ["O", 0.2437, 0.3794, 0.5196], ["O", 0.239, 0.4431, 0.9376], ["O", 0.0199, 0.7985, 0.8559], ["O", 0.5181, 0.2243, 0.5728], ["O", 0.3647, 0.8161, 0.749], ["O", 0.0568, 0.2434, 0.5802], ["Ti", 0.1409, 0.1942, 0.7344], ["O", 0.4806, 0.405, 0.695], ["Ti", 0.0076, 0.0208, 0.6747], ["Ti", 0.6794, 0.6462, 0.5582], ["O", 0.0963, 0.5852, 0.7096], ["O", 0.5242, 0.2088, 0.6738], ["O", 0.5129, 0.7196, 0.8126], ["Ti", 0.7352, 0.3215, 0.8199], ["O", 0.9672, 0.983, 0.5663], ["O", 0.1206, 0.0199, 0.6291], ["Nd", 0.1551, 0.6528, 0.6408], ["O", 0.8986, 0.0953, 0.6429], ["Ti", 0.9311, 0.729, 0.8973], ["Ti", 0.8177, 0.95, 0.8071], ["Ti", 0.8363, 0.1791, 0.7393], ["O", 0.6183, 0.6561, 0.9795], ["O", 0.398, 0.8953, 0.4999], ["O", 0.1234, 0.518, 0.8008], ["Ti", 0.3807, 0.8124, 0.8115], ["Ti", 0.4454, 0.5089, 0.6503], ["O", 0.7691, 0.8695, 0.6114], ["O", 0.179, 0.168, 0.7888], ["O", 0.3916, 0.0299, 0.9444], ["O", 0.9097, 0.4377, 0.6144], ["O", 0.6453, 0.9563, 0.5499], ["Ti", 0.2293, 0.5232, 0.5347], ["Ti", 0.3744, 0.748, 0.5806], ["Ti", 0.0812, 0.0903, 0.5709], ["Ti", 0.376, 0.2698, 0.6665], ["O", 0.8198, 0.3897, 0.8637], ["O", 0.1302, 0.5081, 0.5821], ["Nd", 0.2321, 0.547, 0.8647], ["O", 0.9352, 0.893, 0.6877], ["O", 0.4593, 0.6544, 0.684], ["Ti", 0.6232, 0.1265, 0.55], ["Ti", 0.2782, 0.9818, 0.6132], ["O", 0.1461, 0.2263, 0.9493], ["Ti", 0.2696, 0.2969, 0.926], ["O", 0.3354, 0.3981, 0.6367], ["O", 0.8443, 0.296, 0.7753], ["O", 0.7807, 0.7528, 0.5419], ["O", 0.237, 0.0535, 0.5652], ["O", 0.0823, 0.1062, 0.5067], ["O", 0.0786, 0.3366, 0.7356], ["Ti", 0.4928, 0.1384, 0.9195], ["Ti", 0.6584, 0.6656, 0.9185], ["O", 0.6009, 0.8028, 0.7351], ["Ti", 0.2358, 0.8959, 0.7206], ["O", 0.7805, 0.105, 0.5701], ["O", 0.5719, 0.0404, 0.8861], ["O", 0.3739, 0.9982, 0.8025], ["O", 0.1399, 0.8545, 0.7728], ["Ti", 0.0844, 0.9093, 0.8233], ["O", 0.6871, 0.272, 0.5301], ["O", 0.6256, 0.0616, 0.6255], ["O", 0.7145, 0.3061, 0.6172], ["O", 0.6242, 0.2704, 0.7539], ["O", 0.9368, 0.3644, 0.9506], ["O", 0.2445, 0.818, 0.602], ["Ti", 0.4702, 0.7983, 0.7006], ["Nd", 0.9912, 0.7493, 0.7356], ["Ti", 0.0587, 0.4827, 0.7523], ["O", 0.1534, 0.8007, 0.691], ["O", 0.9735, 0.5782, 0.8937], ["O", 0.5574, 0.4699, 0.6152], ["O", 0.8194, 0.8026, 0.7838], ["O", 0.9692, 0.9874, 0.8011], ["O", 0.3184, 0.6725, 0.5322], ["O", 0.7713, 0.7462, 0.8905], ["Ti", 0.4406, 0.3418, 0.8436], ["O", 0.3531, 0.9122, 0.6767], ["Ti", 0.5869, 0.8858, 0.5989], ["O", 0.4125, 0.8127, 0.9833], ["Ti", 0.6573, 0.7718, 0.7846], ["O", 0.98, 0.1386, 0.7197], ["O", 0.4086, 0.5056, 0.8298], ["Ti", 0.7588, 0.1532, 0.6298], ["Ti", 0.6771, 0.9195, 0.8925], ["Ti", 0.2895, 0.9808, 0.8983], ["O", 0.4318, 0.9167, 0.5928], ["O", 0.5887, 0.1495, 0.97], ["Ti", 0.7596, 0.4618, 0.6204], ["O", 0.7666, 0.5378, 0.9378], ["O", 0.1372, 0.6487, 0.9747], ["O", 0.6728, 0.5998, 0.7773], ["O", 0.4994, 0.439, 0.5245], ["Nd", 0.5672, 0.0876, 0.7912], ["O", 0.9717, 0.7125, 0.6308], ["O", 0.6443, 0.9064, 0.816], ["O", 0.5535, 0.7348, 0.5797], ["O", 0.5629, 0.7916, 0.9113], ["Ti", 0.6192, 0.3156, 0.7013], ["O", 0.3563, 0.6489, 0.9132]]}, "definitions": "The barrier for holes is the channel's valence edge less the insulator's, and that for electrons is the insulator's conduction edge less the channel's. By our own rule, the glass's valence edge passes over one filled level for every 20 anions, which in oxides usually puts it 0.2 to 0.7 eV under the highest, and with nitrogen can put it further. Its conduction edge passes over up to as many empty levels that are spread over fewer than ten atoms.", "run_times": ["r²SCAN and HSE06 on the channel's crystal in our DFT code (8 atoms): 279 s on 16 vCPUs (AMD EPYC).", "melt, quench and vibrations of the glass with PET-MAD, 6 runs (103 atoms): 1,060 to 2,554 s each on 4 vCPUs (AMD EPYC, Intel Xeon).", "r²SCAN relaxation of the glass in our DFT code, 6 runs (103 atoms): 298 to 1,208 s each on 16 vCPUs (AMD EPYC, Intel Xeon).", "levels of the glass in our DFT code, once with HSE06 and twice with dielectric-dependent PBE0, 6 runs (103 atoms): 319 to 712 s each on 16 vCPUs (AMD EPYC, Intel Xeon).", "melt and quench of the insulator on the channel with PET-MAD, 10 runs (230 atoms): 731 to 1,534 s each on 16 vCPUs (AMD EPYC, Intel Xeon).", "r²SCAN relaxation of the stack in our DFT code, 10 runs (230 atoms): 352 to 694 s each on 16 vCPUs (Intel Xeon)."]}